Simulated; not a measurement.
{"material": "amorphous Ti₀.₅Y₀.₅O₁.₂₇N₀.₃₂ on 4H-SiC", "family": "amorphous insulators on GaN and silicon carbide", "design": {"channel": "4H-SiC", "host": "Y", "guest": "Ti", "share": 0.5, "nitrogen": 0.2}, "what": "one cell of amorphous Ti₀.₅Y₀.₅O₁.₂₇N₀.₃₂", "formula": "Ti20Y20N12O52", "method": "Quenched from the melt with the learned potential PET-MAD, which also gave the vibrations, and relaxed with its cell in r²SCAN (our DFT code). The gap with vibrations is from one snapshot, so its difference from the gap at rest is noisy. A gap is at Γ. It passes over one filled level for every 20 anions, and up to as many empty ones that are spread over fewer than ten atoms. The optical permittivity is from r²SCAN in VASP.", "check_against_measurements": {"summary": "Barriers for holes were compared with 18 photoemission values from three groups, mostly of simple oxides on GaN. A change of insulator within one group's values was 0.63 eV off, against 1.03 eV for predicting no change, but among the metal oxides alone it was hardly better than predicting no change. Barriers for electrons failed the same check (1.6 eV off, no better than no change), and oxynitrides, the interface's own dipole and the other properties are unchecked.", "properties": {"barrier for holes": {"bar": "missed, with an error in a change of 0.63 eV, where 0.5 was allowed and predicting no change gives 1.03", "least_change_taken_as_resolved": "0.65 eV"}}, "failed": {"barrier for electrons": "an error in a change of 1.63 eV, against a bar of 0.50 and 1.60 for predicting no change"}}, "known_limit": "Against 12 measured cases on GaN and SiC, ten of this method's conduction edges were within about 0.8 eV, as often high as low. MgO's was about 3 eV too low, and that of an oxide of Al and Ti 1.5 eV too high. So a change in the barrier for electrons between insulators was no better than predicting none.", "caveats": ["By our own rule, a cell is partly crystallised if its cations' strongest Bragg peak is over half a perfect crystal's. Glassy ones have 0.15 to 0.4 of it, and some lie between.", "The hybrid's gaps of these glasses can miss those of real films by about 2 eV either way. Silica's is 9.9 eV against a measured 8.9 (Afanas'ev and Stesmans, 2000), and MgO's barriers on GaN are 2.3 eV for holes and 0.1 for electrons, against a measured 1.2 and 2.8 (Supardan and colleagues, 2019)."], "quench_ps": 13.8, "partly_crystallised": false, "density_g_cm3": 4.492, "optical_permittivity_zz": 5.026, "gap_ev": {"r2scan": 2.877, "hse06": 3.846, "dielectric_dependent_pbe0": 4.179, "dielectric_dependent_pbe0_with_vibrations": 4.091}, "cations": {"Ti": {"anions_around": 5.3, "median_bond_angstrom": 1.937}, "Y": {"anions_around": 6.75, "median_bond_angstrom": 2.336}}, "largest_force_left_ev_angstrom": 0.024, "structure_from_learned_potential": {"lattice_angstrom": [[11.15, 0.0, 0.0], [0.0, 11.15, 0.0], [0.0, 0.0, 11.15]], "sites_fractional": [["O", 0.4834, 0.8411, 0.5116], ["Ti", 0.4572, 0.3543, 0.9871], ["Ti", 0.6608, 0.0539, 0.5765], ["O", 0.7671, 0.8326, 0.9201], ["Ti", 0.3043, 0.9024, 0.2269], ["O", 0.9773, 0.0527, 0.2577], ["O", 0.7516, 0.7266, 0.5558], ["Ti", 0.6723, 0.5809, 0.6069], ["O", 0.2133, 0.4025, 0.4956], ["O", 0.856, 0.4079, 0.0675], ["Y", 0.2319, 0.2141, 0.0872], ["O", 0.4309, 0.904, 0.763], ["N", 0.7482, 0.1673, 0.0587], ["O", 0.2613, 0.7782, 0.9057], ["Y", 0.0799, 0.0012, 0.4105], ["Ti", 0.98, 0.7549, 0.2586], ["O", 0.8122, 0.6661, 0.314], ["O", 0.2698, 0.2638, 0.2744], ["Ti", 0.3739, 0.8978, 0.9225], ["O", 0.3007, 0.0349, 0.9204], ["O", 0.1064, 0.3818, 0.1244], ["Ti", 0.1979, 0.2431, 0.5598], ["O", 0.2346, 0.0322, 0.1738], ["Y", 0.7796, 0.0563, 0.2542], ["N", 0.9446, 0.8288, 0.7009], ["O", 0.5766, 0.4307, 0.6968], ["O", 0.064, 0.22, 0.4575], ["O", 0.5497, 0.9521, 0.9643], ["O", 0.1077, 0.2606, 0.6923], ["O", 0.8985, 0.4428, 0.3398], ["Y", 0.0591, 0.966, 0.0953], ["Y", 0.9169, 0.2284, 0.9518], ["Y", 0.4224, 0.4375, 0.5691], ["O", 0.4917, 0.356, 0.4057], ["O", 0.6662, 0.9083, 0.2289], ["N", 0.9763, 0.618, 0.1422], ["O", 0.7497, 0.6502, 0.0773], ["Y", 0.4786, 0.526, 0.2864], ["O", 0.2764, 0.8588, 0.404], ["Ti", 0.6999, 0.344, 0.0865], ["Y", 0.9241, 0.1921, 0.6405], ["O", 0.5414, 0.6976, 0.2446], ["O", 0.0186, 0.3939, 0.8871], ["O", 0.5188, 0.691, 0.9318], ["O", 0.2966, 0.6161, 0.225], ["Y", 0.6057, 0.7959, 0.0884], ["Ti", 0.2295, 0.6905, 0.3457], ["O", 0.3422, 0.2743, 0.6527], ["Y", 0.4681, 0.208, 0.2845], ["Y", 0.9118, 0.6022, 0.4783], ["Ti", 0.3861, 0.9797, 0.4744], ["O", 0.901, 0.8466, 0.1487], ["Y", 0.395, 0.1167, 0.7582], ["Y", 0.2091, 0.3957, 0.8189], ["N", 0.143, 0.8155, 0.2321], ["Ti", 0.8707, 0.8749, 0.5542], ["O", 0.5923, 0.5546, 0.4637], ["O", 0.9498, 0.6274, 0.9042], ["Y", 0.6471, 0.7829, 0.3821], ["Y", 0.6116, 0.8125, 0.7845], ["N", 0.3394, 0.6187, 0.4697], ["N", 0.9641, 0.8138, 0.4282], ["O", 0.2766, 0.5168, 0.6863], ["N", 0.5722, 0.1807, 0.8291], ["Y", 0.0986, 0.7321, 0.804], ["Ti", 0.1829, 0.5725, 0.5711], ["O", 0.001, 0.8622, 0.9319], ["O", 0.0357, 0.5704, 0.653], ["Ti", 0.5609, 0.5416, 0.8507], ["O", 0.7242, 0.9544, 0.6961], ["O", 0.4223, 0.0139, 0.3224], ["Ti", 0.8214, 0.533, 0.209], ["Ti", 0.6018, 0.1148, 0.9858], ["Y", 0.107, 0.3712, 0.3255], ["Ti", 0.8781, 0.7268, 0.0181], ["Ti", 0.384, 0.7297, 0.5893], ["Ti", 0.8836, 0.9209, 0.8201], ["O", 0.9159, 0.0839, 0.8081], ["O", 0.2527, 0.0734, 0.5295], ["N", 0.619, 0.4191, 0.9493], ["O", 0.666, 0.1911, 0.3308], ["Ti", 0.0351, 0.4957, 0.0308], ["O", 0.5005, 0.6563, 0.6791], ["N", 0.7168, 0.2105, 0.5944], ["Y", 0.8795, 0.4997, 0.7751], ["N", 0.5076, 0.218, 0.0838], ["N", 0.6731, 0.4385, 0.2226], ["O", 0.171, 0.5545, 0.9504], ["O", 0.386, 0.836, 0.0993], ["Ti", 0.6641, 0.2885, 0.7392], ["O", 0.0687, 0.142, 0.0217], ["O", 0.1032, 0.5934, 0.3991], ["O", 0.7057, 0.615, 0.7805], ["O", 0.4938, 0.0704, 0.5713], ["Y", 0.704, 0.3608, 0.4192], ["O", 0.7296, 0.9632, 0.4567], ["O", 0.4037, 0.4898, 0.8774], ["Y", 0.3367, 0.629, 0.0219], ["O", 0.4094, 0.4471, 0.1103], ["O", 0.3191, 0.2734, 0.9179], ["O", 0.2207, 0.7363, 0.6341], ["O", 0.8197, 0.31, 0.7899], ["O", 0.9437, 0.0271, 0.5468], ["N", 0.7971, 0.4774, 0.5851]]}, "structure_after_r2scan": {"lattice_angstrom": [[11.204, 0.195, 0.156], [0.195, 11.058, -0.16], [0.156, -0.16, 11.152]], "sites_fractional": [["O", 0.4773, 0.8367, 0.5116], ["Ti", 0.4583, 0.3562, 0.9878], ["Ti", 0.6594, 0.054, 0.5853], ["O", 0.7649, 0.8337, 0.9222], ["Ti", 0.2995, 0.8997, 0.2299], ["O", 0.9757, 0.0531, 0.2616], ["O", 0.7495, 0.7246, 0.5574], ["Ti", 0.6751, 0.5782, 0.6057], ["O", 0.2159, 0.4005, 0.498], ["O", 0.8544, 0.4053, 0.0646], ["Y", 0.2344, 0.2064, 0.0812], ["O", 0.4307, 0.9033, 0.7656], ["N", 0.7526, 0.1622, 0.048], ["O", 0.2562, 0.7856, 0.9108], ["Y", 0.0795, 0.9997, 0.4087], ["Ti", 0.9769, 0.7555, 0.2563], ["O", 0.8127, 0.6672, 0.3148], ["O", 0.2743, 0.2628, 0.2676], ["Ti", 0.3729, 0.8984, 0.9246], ["O", 0.3024, 0.0418, 0.9295], ["O", 0.1108, 0.3827, 0.1228], ["Ti", 0.198, 0.2439, 0.5615], ["O", 0.228, 0.0307, 0.1808], ["Y", 0.7813, 0.05, 0.2466], ["N", 0.9431, 0.8268, 0.7012], ["O", 0.5784, 0.4292, 0.6958], ["O", 0.0663, 0.2206, 0.4595], ["O", 0.5483, 0.9508, 0.9641], ["O", 0.1043, 0.2621, 0.6936], ["O", 0.8987, 0.4419, 0.333], ["Y", 0.0595, 0.965, 0.0956], ["Y", 0.9229, 0.2283, 0.9447], ["Y", 0.4242, 0.4362, 0.5723], ["O", 0.49, 0.3549, 0.4035], ["O", 0.6637, 0.9069, 0.2319], ["N", 0.9749, 0.6184, 0.142], ["O", 0.7485, 0.654, 0.0798], ["Y", 0.4768, 0.5295, 0.2903], ["O", 0.272, 0.8612, 0.4048], ["Ti", 0.7007, 0.3418, 0.0842], ["Y", 0.9255, 0.1972, 0.6336], ["O", 0.5389, 0.7012, 0.2517], ["O", 0.0221, 0.3948, 0.8854], ["O", 0.5163, 0.6912, 0.9318], ["O", 0.3014, 0.626, 0.2269], ["Y", 0.5974, 0.7957, 0.0935], ["Ti", 0.2255, 0.6924, 0.3509], ["O", 0.3378, 0.2775, 0.6598], ["Y", 0.4701, 0.2036, 0.282], ["Y", 0.9138, 0.5999, 0.4751], ["Ti", 0.3858, 0.9794, 0.4745], ["O", 0.8996, 0.8528, 0.1504], ["Y", 0.3952, 0.1193, 0.7639], ["Y", 0.2139, 0.3942, 0.8151], ["N", 0.1401, 0.8156, 0.2329], ["Ti", 0.8713, 0.8746, 0.556], ["O", 0.5958, 0.5469, 0.4646], ["O", 0.9486, 0.6288, 0.905], ["Y", 0.6481, 0.7836, 0.3844], ["Y", 0.6154, 0.8109, 0.7884], ["N", 0.3392, 0.6179, 0.4704], ["N", 0.9644, 0.8084, 0.4288], ["O", 0.2742, 0.5225, 0.6891], ["N", 0.5762, 0.1759, 0.8231], ["Y", 0.0978, 0.7318, 0.808], ["Ti", 0.1834, 0.5734, 0.5716], ["O", 0.9957, 0.8664, 0.9315], ["O", 0.0339, 0.5714, 0.6501], ["Ti", 0.5602, 0.5391, 0.8495], ["O", 0.7242, 0.9542, 0.7028], ["O", 0.4198, 0.0111, 0.3215], ["Ti", 0.8208, 0.5316, 0.2071], ["Ti", 0.6069, 0.1117, 0.9794], ["Y", 0.1121, 0.3701, 0.3253], ["Ti", 0.8723, 0.7324, 0.0184], ["Ti", 0.3815, 0.7298, 0.5939], ["Ti", 0.8808, 0.9248, 0.8205], ["O", 0.9193, 0.0846, 0.8001], ["O", 0.2522, 0.0741, 0.5323], ["N", 0.6202, 0.417, 0.9466], ["O", 0.6677, 0.1928, 0.319], ["Ti", 0.0393, 0.4948, 0.0293], ["O", 0.4978, 0.6542, 0.6783], ["N", 0.7168, 0.21, 0.5931], ["Y", 0.883, 0.5014, 0.7726], ["N", 0.5118, 0.219, 0.0799], ["N", 0.6742, 0.4412, 0.2212], ["O", 0.1719, 0.557, 0.9497], ["O", 0.3854, 0.8359, 0.0982], ["Ti", 0.6668, 0.289, 0.7422], ["O", 0.0694, 0.1403, 0.0223], ["O", 0.1069, 0.5863, 0.3985], ["O", 0.7043, 0.6132, 0.7795], ["O", 0.4924, 0.0686, 0.5717], ["Y", 0.7047, 0.3612, 0.4138], ["O", 0.729, 0.9621, 0.4617], ["O", 0.4052, 0.4882, 0.8765], ["Y", 0.3332, 0.6323, 0.023], ["O", 0.4112, 0.4541, 0.111], ["O", 0.3236, 0.2746, 0.9176], ["O", 0.2159, 0.7401, 0.6367], ["O", 0.8222, 0.3128, 0.7873], ["O", 0.9425, 0.0253, 0.5463], ["N", 0.8018, 0.4726, 0.5814]]}, "run_times": ["r²SCAN and HSE06 on the channel's crystal in our DFT code (8 atoms): 8 s on 16 vCPUs (Intel Xeon).", "melt, quench and vibrations of the glass with PET-MAD, 6 runs (104 atoms): 1,486 to 3,245 s each on 4 vCPUs (AMD EPYC).", "r²SCAN relaxation of the glass in our DFT code, 6 runs (104 atoms): 222 to 560 s each on 16 vCPUs (AMD EPYC).", "levels of the glass in our DFT code, once with HSE06 and twice with dielectric-dependent PBE0, 6 runs (104 atoms): 264 to 636 s each on 16 vCPUs (AMD EPYC, Intel Xeon).", "melt and quench of the insulator on the channel with PET-MAD, 10 runs (277 atoms): 1,412 to 1,787 s each on 16 vCPUs (AMD EPYC).", "r²SCAN relaxation of the stack in our DFT code, 10 runs (373 atoms): 237 to 452 s each on 16 vCPUs (AMD EPYC, Intel Xeon)."]}